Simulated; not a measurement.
{"formula": "LiTaO3", "space_group": "R3c", "property": "the elastic constants, and the bulk, shear and Young's moduli, in a hybrid", "method": {"name": "small strains in a hybrid, starting from the crystal as relaxed in r²SCANh", "program": "dft", "run_in": "r²SCANh", "as_run": ["The DFT code strained the relaxed crystal in r²SCANh. Its stresses are corrected for a coarse k-mesh by runs of r²SCAN."], "in_general": "The crystal is strained slightly along each independent direction, in the hybrid that relaxed it and its own magnetic order. Each cell's atoms are relaxed on a coarse k-mesh, and r²SCAN's change of stress on a fine one corrects for that, except in a magnetic or correlated insulator, or where a strain nearly closes r²SCAN's gap. The moduli are Hill's means at 0 K. The DFT code relaxes the crystal and each strained cell's atoms, and gives the stresses. Our own scripts combine them and fit the constants."}, "notes": ["The DFT code strained the relaxed crystal in r²SCANh. Its stresses are corrected for a coarse k-mesh by runs of r²SCAN."], "values": {"bulk_modulus_in_GPa": 137, "shear_modulus_in_GPa": 96, "Young's_modulus_in_GPa": 232}, "structure": {"cell": {"a": 5.124, "c": 13.772}, "sites": [["Li", "6a", 0, 0, 0], ["Ta", "6a", 0, 0, 0.2168], ["O", "18b", 0.0472, 0.3438, 0.2856]], "relaxed_in": "r²SCANh", "starting_structure": "a measured one from the Crystallography Open Database"}, "notes_on_the_results": {"notes": ["Elastic constants in GPa (atoms relaxed under strains of about 1%, x along a and y in the plane of a and b): C₁₁ = 248, C₁₂ = 54.3, C₁₃ = 86.3, C₃₃ = 292, C₄₄ = 98.2, C₁₄ = −7.7.", "A polycrystal, by Hill's mean: bulk modulus 137 GPa, shear modulus 95.5 GPa, Young's modulus 232 GPa, Poisson's ratio 0.22.", "Held at the hybrid's lattice and not its own, and with its atoms relaxed, r²SCAN gives a bulk modulus of 138 GPa and a shear modulus of 94.4 GPa."]}, "run_times": {"this_calculation": ["r²SCAN relaxation in a fixed cell for the elastic constants (10 atoms, 6×6×6 k-mesh, 5 steps): 26 s on 4 vCPUs (Intel Xeon).", "r²SCAN relaxation in a fixed cell for the elastic constants, 4 runs (10 atoms, 6×6×6 k-mesh): from 10 s (6 steps) to 16 s (7 steps) on 16 vCPUs, summing to 50 s.", "r²SCANh relaxation in a fixed cell for the elastic constants, 4 runs (10 atoms, 3×3×3 k-mesh): from 9 s to 20 s (both of those: 5 steps) on 16 vCPUs, summing to 51 s.", "r²SCAN single point for the elastic constants, 8 runs (10 atoms): from 6 s (3×3×3 k-mesh) to 21 s (6×6×6 k-mesh) on 4 vCPUs (Intel Xeon), summing to 93 s.", "Together these used 35 vCPU-minutes."]}}